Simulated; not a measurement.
{"step": "Co(CO)3* → Co(CO)2* + CO*", "covered_by": "Si*, 18 in the cell, or 16.1 a nm²", "face": "CoSi₂(111)", "about": "Part of a network of reactions for the thermal atomic layer deposition of CoSi2 on itself. The slab was cut from the crystal at rev-vdW-DF2's lattice (a = 5.349 Å), and is 10.7 Å thick, with its lowest 50% of atoms held and Si outermost. In rev-vdW-DF2 it had the lowest surface energy of 18 endings of 9 low-index faces that aren't polar, each in its smallest cell, at chemical potentials midway between those of the film's equilibria with its two neighbouring solids. In rev-vdW-DF2's tests of this slab with Cl, CO and an adatom, a finer k-mesh than the energies' moved an energy of adsorption by up to 0.02 eV (1.6%), a wider cell (where the site was the same) by 0.01 eV (1.2%), and more held layers by 0.09 eV (7.5%), where the percentages are of those energies' mean size.", "method": "Plane-wave PAW DFT in our DFT code. rev-vdW-DF2 made the structures and vibrations, from starts that learned potentials proposed, and r²SCAN+rVV10, optB88-vdW and RPBE are single points on those structures. optB88-vdW is close kin to rev-vdW-DF2, so their agreement shows little. RPBE has no dispersion, so it binds large fragments too weakly, to the slab and to each other. A star marks what is adsorbed. Energies are electronic, with no zero-point energy unless they say so. PET-MAD ran with D3 dispersion. The slab is Co36Si72, with its lowest 54 atoms held, in a cell of 1.12 nm² by 30 Å, with a dipole correction. Its k-mesh is 2×2 shifted for structures and 3×3 shifted for energies, which are extrapolated from a Gaussian smearing of 0.2 eV. Each energy had a search for lower electronic states. rev-vdW-DF2's also tested for a magnet, and the other methods have spin only where it found one. In a bond or a structure the slab's atoms are marked (s) and the layer's (l), and z is from the slab's highest atom under the layer alone. Atoms count as bonded within 1.22 times the sum of their covalent radii plus 0.1 Å, and hollows of different stacking aren't told apart. Wavenumbers are with the slab held still, so by the reduced mass the stretch of a bond to one of its atoms is too low, by up to about half where that atom is much the lighter. The layer is held still too, so the stretch of a heavy atom's bond to one of its light atoms can be several times too low. The layer serves as the surface. Its atoms stay near their places in the lowest arrangement found in which all touch the slab, and none of the slab's moves by over about 1.8 Å. Each energy is taken against that layer alone. Whatever the equation names is added to the whole layer. Whether such a layer would form, or last at a process's temperature, isn't tested here. Each reactant and product is at its lowest found, in a cell of its own with the whole layer.", "the_layer_alone_in_rev-vdW-DF2": {"copies_by_their_bonds": {"Si to 1 Si": 9, "Si to 1 Co and 3 Si": 9}, "contacts_of_bonding_length_between_copies": {"Si–Si": 27}}, "search": "The learned potential PET-MAD began 18 scans and 40 guesses with the bonds half made, and refined the lowest. DFT tried 2 of its lowest paths, and a lower one may exist. Moves between sites are taken to be faster than the step.", "known_errors": ["Against 15 barriers of small molecules on Ru, Rh, Ir and NiAl, derived from measurements (three are those of functionals that match molecular beams, one of them RPBE), the mean absolute error was 0.41 eV (46% of the mean size) in rev-vdW-DF2, 0.50 (55%) in r²SCAN+rVV10, 0.35 (39%) in optB88-vdW and 0.16 (18%) in RPBE. On average rev-vdW-DF2 put the 7 from the gas 0.56 eV (77%) too low, the 5 splittings on the surface 0.29 eV (31%) too low and the 3 recombinations 0.28 eV (22%) too high. In rev-vdW-DF2, 29 differences between them of over 0.2 eV (0.87 on average) were 58% off, and 86% had the right sign. So rev-vdW-DF2 missed our pass mark (0.2 eV and 25%, with differences under 50% off and 85% right in sign). RPBE met it. Trends between faces are barely tested. No measured case had a halogen, a precursor or a large ligand, or was on Mo or a silicide.", "In all 26 whole reactions that were checked against tabulated enthalpies (of metal halides, carbonyls and RuO₄), all four methods put the way from the gaseous precursor to the film too far uphill, by a mean 1.6 to 1.9 eV a molecule (47% to 57% of the mean size). Their spread doesn't show this error, and how it's shared among the steps is unknown.", "That check is of clean faces. Among spectators only two values were checked, water's binding among O on Ru and CO's barrier to burning among O on Rh (with 0.44 of a layer, against the measured 0.5), and the mean absolute error was 0.18 eV (20% of the mean size) in rev-vdW-DF2, 0.33 (37%) in r²SCAN+rVV10, 0.18 (21%) in optB88-vdW and 0.27 (30%) in RPBE. These are too few for a pass.", "A lower arrangement may exist. A fragment that is no step's reactant has seldom had such a start.", "Of 161 random states and tops on covered faces, a search twice as long from another seed found one lower by over 0.1 eV for 29 (18%), by 1.12 eV at most, and only a higher one for 25. It found one for 1 of the 2 that had none.", "In 14 random cases with no spin in the narrower cells, VASP's r²SCAN+rVV10 gave the saddles' heights over their two ends within 0.008 eV of this program's on average (1.0% of their mean size), and 0.04 eV at worst."], "outcome": "The top is a saddle that was converged on DFT's forces, with a negative curvature along its mode. DFT relaxations from its two sides gave the structures before and after it. Those could stop at 0.05 eV/Å, so either may be a shelf and no true minimum.", "top_above_the_reactants_eV": {"covered": {"rev-vdW-DF2": 0.28, "r²SCAN+rVV10": 0.26, "optB88-vdW": 0.27, "RPBE": 0.31, "range": "0.05 eV, 18% of their mean size (0.02 eV without RPBE)"}}, "top_above_the_products_eV": {"covered": {"rev-vdW-DF2": 0.31, "r²SCAN+rVV10": 0.38, "optB88-vdW": 0.3, "RPBE": 0.38, "range": "0.08 eV, 23% of their mean size (0.08 eV without RPBE)"}}, "reaction_energy_eV": {"covered": {"rev-vdW-DF2": -0.03, "r²SCAN+rVV10": -0.13, "optB88-vdW": -0.03, "RPBE": -0.07, "range": "0.10 eV, of values near zero (0.10 eV without RPBE)", "signs": "too near zero to tell"}, "clean": {"rev-vdW-DF2": -1.07, "r²SCAN+rVV10": -1.4, "optB88-vdW": -0.84, "RPBE": -1.0}}, "rates": {"about": "By transition-state theory, at kT/h over the highest in free energy of the top and the two sides, with no tunnelling, diffusion or count of equivalent paths. Where two fragments meet, a constant is per site, and is to be multiplied by both coverages. The adsorbate's atoms vibrate harmonically on a rigid slab, with imaginary modes and those under 50 cm⁻¹ raised to that, which understates the entropy of what is loosely bound. They leave out the layer's own vibrations and the entropy of its arrangements.", "°C": [200, 300, 400], "forward": {"rev-vdW-DF2_zero_point_change_to_the_top_eV": -0.01, "rev-vdW-DF2_prefactor_over_the_top_at_300_°C_per_s": "4.7e+12", "log10_rate_constant_per_s": {"rev-vdW-DF2": [9.8, 10.3, 10.7], "r²SCAN+rVV10": [10.0, 10.5, 10.9], "optB88-vdW": [9.9, 10.4, 10.8], "RPBE": [9.4, 10.0, 10.4], "range": [0.6, 0.5, 0.5], "range_without_RPBE": [0.2, 0.2, 0.2]}}, "backward": {"rev-vdW-DF2_zero_point_change_to_the_top_eV": -0.01, "rev-vdW-DF2_prefactor_over_the_top_at_300_°C_per_s": "1.1e+12", "log10_rate_constant_per_s": {"rev-vdW-DF2": [8.9, 9.4, 9.8], "r²SCAN+rVV10": [8.0, 8.7, 9.2], "optB88-vdW": [8.9, 9.5, 9.9], "RPBE": [8.1, 8.8, 9.2], "range": [0.9, 0.8, 0.7], "range_without_RPBE": [0.9, 0.8, 0.7]}}}, "in_rev-vdW-DF2": {"apart": {"Co(CO)3*": "Co to 4 Si; C to 1 Si (×2)", "Co(CO)2*": "Co to 4 Si", "CO*": "C to 1 Si"}, "along_the_path": {"before": {"eV_against_the_top_on_the_structures_mesh": -0.26, "parting_Co1–C2_Å": 1.88, "bonded": "Co to 4 Si; C to 1 Si (×2)"}, "top": {"eV_against_the_top_on_the_structures_mesh": 0.0, "parting_Co1–C2_Å": 2.42, "bonded": "Co to 4 Si; C to 1 Si"}, "after": {"eV_against_the_top_on_the_structures_mesh": -0.35, "parting_Co1–C2_Å": 3.83, "bonded": "Co to 4 Si; C to 2 Si"}}, "at_the_top": {"bonds_to_the_slab_Å": {"Co1–Si(l)": [2.28, 2.45, 2.45, 2.47], "C2–Si(l)": [1.84]}, "own_bonds_Å": {"C2–O3": 1.16, "Co1–C4": 1.77, "C4–O5": 1.16, "Co1–C6": 1.77, "C6–O7": 1.16}, "bader_charge_e": -0.88, "bader_charges_e": {"Co1": 0.17, "C2": 0.47, "O3": -1.04, "C4": 0.85, "O5": -1.09, "C6": 0.85, "O7": -1.09}, "work_function_eV": {"the_layer_alone": 5.13, "with_it": 5.18}, "wavenumbers_cm-1": "144i 33 51 75 86 103 129 143 159 256 338 349 395 420 471 503 523 531 1902 1962 1990", "structure_Å": "Co1 0.00 0.00 3.63; C2 -2.00 -1.16 4.34; O3 -2.30 -1.33 5.45; C4 0.77 -1.12 4.76; O5 1.19 -1.80 5.60; C6 -0.60 1.23 4.75; O7 -0.99 1.93 5.59; Si(l) 0.02 0.02 1.35; Si(l) 0.07 2.16 2.49; Si(l) -1.90 -1.10 2.50; Si(l) 1.91 -1.02 2.48"}}, "notes": ["On the clean face's lowest proposed path DFT found no saddle, as it only falls towards the products, so there is no top to compare."], "doubts": ["Some of these results are doubtful; see the notes after them."], "notes_on_the_results": {"doubts": ["In rev-vdW-DF2 3 of 5 starts of Co(CO)3* on the clean face didn't stay as they were. The lowest of those became Co(CO)2* + CO*, 0.51 eV below the given state, which may be short-lived."]}, "run_times": ["a search for a fragment's layers with the learned potential PET-MAD (134 atoms): 4,875 s on 16 vCPUs (AMD EPYC).", "anneals by molecular dynamics, and relaxations with a learned potential, and not DFT (126 atoms): 145 s on one shared H100.", "relaxations with a learned potential, and not DFT (126 atoms): 2 s on one shared H100.", "rev-vdW-DF2 relaxation of a slab in our DFT code, 3 runs (126 atoms): 55 to 87 s each on 16 vCPUs (AMD EPYC).", "rev-vdW-DF2 single point on a slab in our DFT code, with a search for lower electronic states, 4 runs (126 to 133 atoms): 33 to 470 s each on 16 vCPUs (AMD EPYC).", "a search for a fragment's poses with the learned potential PET-MAD (133 atoms): 1,590 s on 16 vCPUs (AMD EPYC).", "a search for a step's saddles with the learned potential PET-MAD (133 atoms): 2,292 s on 16 vCPUs (AMD EPYC).", "rev-vdW-DF2 search for a saddle and its ends in our DFT code, with the learned potential PET-MAD choosing the steps (133 atoms): 723 s on 16 vCPUs (AMD EPYC).", "r²SCAN+rVV10 single point on a slab in our DFT code, with a search for lower electronic states, 2 runs (126 to 133 atoms): 209 to 220 s each on 16 vCPUs (AMD EPYC).", "optB88-vdW single point on a slab in our DFT code, with a search for lower electronic states, 2 runs (126 to 133 atoms): 64 to 127 s each on 16 vCPUs (AMD EPYC, Intel Xeon).", "RPBE single point on a slab in our DFT code, with a search for lower electronic states, 2 runs (126 to 133 atoms): 60 to 88 s each on 16 vCPUs (AMD EPYC, Intel Xeon).", "rev-vdW-DF2 force constants of an adsorbate by finite differences in our DFT code, 2 runs (133 atoms): 538 to 920 s each on 16 vCPUs (Intel Xeon)."]}